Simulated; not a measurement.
{"formula": "Cs3Sm2TbSe6", "space_group": "C2/m", "property": "band gap", "method": {"name": "HSE06, without phonons or spin–orbit coupling", "program": "our DFT code", "known_error": "In our tests on six semiconductors with 4f electrons in the core, HSE06's gap was narrower than the measured one, mostly an edge of absorption, by 0.35 eV on average and by up to 0.6."}, "notes": ["HSE06's band edges were sought on its k-mesh, at points where the ground state's bands lie at or near their edges, and where its own levels pointed to a narrower gap. So a place that symmetry doesn't fix is usually taken from those bands, and is only rough.", "Real 4f levels can lie within the gap, and absorb light below it.", "Coordinates of k are in the reciprocal axes of the conventional cell.", "The remaining notes are on the crystal's structure and ground state.", "Sm and Tb are calculated as trivalent, with their 4f electrons held in the core, so those moments and levels are left out. Their PAW files are pslibrary's, regenerated with an added f projector that was set by agreement with VASP.", "Sm's empty 4f level may really lie below the conduction band, and narrow the gap."], "structure": {"cell": {"a": 7.391, "b": 12.807, "c": 8.68, "beta": 106.48}, "sites": [["Cs", "2a", 0, 0, 0], ["Cs", "4g", 0, 0.3322, 0], ["Sm", "4h", 0, 0.1666, 0.5], ["Tb", "2d", 0, 0.5, 0.5], ["Se", "4i", 0.2339, 0, 0.6897], ["Se", "8j", 0.2276, 0.3353, 0.6891]], "relaxed_in": "r²SCAN+rVV10", "starting_structure": "a calculated one from the Alexandria database"}, "values": {"band_gap_eV": 2.55, "gap_type": "indirect", "valence_top_at": "Γ", "conduction_bottom_at": "zone-boundary point k = (0.5, 0.5, −0.5)", "least_direct_gap_eV": 2.97, "least_direct_gap_at": "near k = (0.51, 0.3, −0.45)"}, "ground_state": {"method": "r²SCAN+rVV10", "program": "our DFT code", "energy_above_hull_meV_per_atom": 2, "band_gap_eV": 2.07, "magnetic_order_without_4f_moments": "none"}, "run_times": {"this_property": ["Our DFT code, HSE06 single point with band energies (12 atoms, 3×3×3 k-mesh, bands at 6 k-points): 4.8 min on 16 vCPUs (Intel Xeon)."]}}